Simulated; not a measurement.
{"formula": "ScRuP", "space_group": "P-62m", "property": "electron–phonon coupling and superconductivity", "method": {"name": "An attempt at harmonic phonons and their coupling to the electrons by linear response in r²SCAN, without spin–orbit coupling", "program": "dft", "known_error": "In our tests, several metals that have been made had an imaginary phonon in PBEsol, and of the 48 that didn't, three had one in r²SCAN."}, "structure": {"cell": {"a": 6.54, "c": 3.618}, "sites": [["Sc", "3f", 0.41, 0, 0], ["Ru", "3g", 0.7569, 0, 0.5], ["P", "1a", 0, 0, 0], ["P", "2d", "1/3", "2/3", 0.5]], "relaxed_in": "r²SCAN", "starting_structure": "a calculated one from the Materials Project"}, "values": {"electron_phonon_coupling_lambda": null, "superconducting_temperature_K": null}, "ground_state": {"method": "r²SCAN", "program": "dft", "energy_above_hull_meV_per_atom": 0, "magnetic_order": "none"}, "notes_on_the_results": {"notes": ["No value is given. In r²SCAN it has an imaginary harmonic phonon, of 4.6i meV at q = (0.5, 0, 0.5) in the reciprocal axes of the cell that is given. The crystal may distort, or be held by its atoms' own motion, or the functional may be wrong. A mode this small can also come from too few k-points. In that phonon, Ru has 46% of the atoms' mean square displacement, P 37% and Sc 17%. That displacement is 53% in the plane of a and b and 47% along c. Of the mean square motion between Ru and its nearest neighbours (P), nearly all is across the bonds. The run stops at the first phonon past about 2.5i meV, so any that it hadn't reached may be more strongly imaginary."]}, "run_times": {"this_property": ["r²SCAN single point, 2 runs (9 atoms): 7 s (112 k-points) and 22 s (896 k-points) on 4 vCPUs (AMD EPYC).", "r²SCAN relaxation (9 atoms, 360 k-points, 5 steps): 19 s on 4 vCPUs (AMD EPYC).", "r²SCAN relaxation (9 atoms, 896 k-points, 4 steps): 15 s on 16 vCPUs (AMD EPYC).", "r²SCAN DFPT electron–phonon coupling with its ground state, Boltzmann resistivity and Eliashberg equations, stopped early after an imaginary phonon (9 atoms, 432 k-points, 16-point q-mesh): 41 min on 60 vCPUs (Intel Xeon).", "Together these used 41 vCPU-hours."]}}